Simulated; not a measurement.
{"formula": "Mg3WO6", "space_group": "R-3", "property": "surface energy and band edges", "of": {"face": "(2 1 -3 4)", "termination": "MgO, with MgO2 at 0.13 Å and MgW2O5 at 0.41 Å beneath it as cut"}, "method": {"name": "r²SCAN on a slab, with HSE06 for the band edges that are marked so", "program": "dft", "known_error": "In our tests on ten faces, ionisation energies were on average 0.4 eV off in HSE06 and 0.8 in r²SCAN, and up to 1.1 and 1.7 too low (MgO), and seven faces' affinities 0.3 and 0.4 eV off on average, and up to 0.9 and 1.2; the surface energy is untested."}, "notes": ["The band edges are the crystal's own, and leave out the face's states in the gap.", "The cut breaks 13.9 Mg–O (2.01 to 2.22 Å) and 3.5 W–O (1.91 to 1.92 Å) bonds per nm², for the two new faces together.", "The slab is bare and stoichiometric. A learned potential (PET-OMat) chose its cut and starting positions, from which r²SCAN relaxed it, with its middle held. A reconstruction may have been missed.", "The remaining notes are on the crystal's structure and ground state.", "In a wide-gap oxide of Ti, V, Nb, Ta, Mo or W, the gap in r²SCAN is typically 0 to 15% below the measured edge of absorption, by our tests.", "With spin–orbit coupling a gap in r²SCAN is usually too narrow, so it needn't be nearer the real one than the gap without."], "caution": "Some of these results are doubtful; see the notes after them.", "structure": {"cell": {"a": 8.619, "c": 10.155}, "sites": [["Mg", "18f", 0.0423, 0.2698, 0.2075], ["W", "3a", 0, 0, 0], ["W", "3b", 0, 0, 0.5], ["O", "18f", 0.0211, 0.1862, 0.8859], ["O", "18f", 0.0248, 0.1979, 0.3974]], "relaxed_in": "r²SCAN", "starting_structure": "a calculated one from the Alexandria database", "slab": {"atoms": 180, "thickness_A": 17.0, "surface_cell": {"a": 6.02, "b": 19.18, "gamma": 89.1}}}, "values": {"surface_energy_J_per_m2": 1.29, "ionisation_energy_eV": 7.05, "electron_affinity_eV": 3.29, "ionisation_energy_hse06_eV": 7.82, "electron_affinity_hse06_eV": 2.99, "gap_at_face_eV": 1.91, "filled_surface_states_above_valence_top_eV": 1.58, "empty_surface_states_below_conduction_bottom_eV": 0.27, "tensile_surface_stress_averaged_over_directions_N_per_m": 1.0, "outer_atoms_move_out_from_slab_middle_A": {"O": 0.01, "Mg": -0.14}}, "ground_state": {"method": "r²SCAN", "program": "dft", "energy_above_hull_meV_per_atom": 33, "magnetic_order": "none"}, "notes_on_the_results": {"notes": ["Relaxing moves O atoms by up to 1.3 Å, so the values are of a face that has rearranged, and may no longer end as it was cut.", "The values leave out spin–orbit coupling, which takes the crystal's gap from 3.76 to 3.66 eV, and can move both band edges."]}, "run_times": {"this_property": ["The learned potential PET-OMat, first guess at the structure, which DFT may not use (20 atoms): 17 s on 4 vCPUs (AMD EPYC).", "The learned potential PET-OMat, screening and relaxations of candidate slabs, 4 runs: from 3.1 min (at most 128 atoms, 1 face) to 9.1 min (at most 128 atoms, 13 faces) on 16 vCPUs, summing to 19 min.", "r²SCAN relaxation in a fixed cell, 8 runs (cell with vacuum): from 17 s (60 atoms, 6 k-points, 6 steps) to 91 s (180 atoms, 3 k-points, 7 steps) on 16 vCPUs (AMD EPYC), summing to 6.0 min.", "r²SCAN single point, 13 runs (cell with vacuum): from 10 s (60 atoms, 4 k-points) to 1.8 min (180 atoms, 8 k-points) on 16 vCPUs (AMD EPYC), summing to 8.3 min.", "r²SCAN single point, 3 runs (20 atoms): from 15 s to 22 s (both of those: 72 k-points) on 4 vCPUs (AMD EPYC), summing to 56 s.", "r²SCAN single point with band energies, 4 runs (cell with vacuum): from 65 s (100 atoms, 12 k-points, bands at 20 k-points) to 4.5 min (180 atoms, 8 k-points, bands at 11 k-points) on 16 vCPUs (AMD EPYC), summing to 9.4 min.", "r²SCAN single point with band energies, 2 runs (20 atoms, bands at 1 k-point): 6 s (3×3×3 k-mesh) and 6 s (32 k-points) on 4 vCPUs (AMD EPYC).", "HSE06 single point with band energies (20 atoms, 3×3×3 k-mesh, bands at 5 k-points): 20 s on 16 vCPUs (AMD EPYC).", "HSE06 single point, 4 runs (cell with vacuum): from 52 s (60 atoms, 4 k-points) to 2.2 min (120 atoms, 2 k-points) on 16 vCPUs (AMD EPYC), summing to 4.9 min.", "Together these used 13 vCPU-hours.", "These runs were for 4 cuts of its faces together."]}}